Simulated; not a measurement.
{"formula": "Pd2Pt2Cu5", "space_group": "P-1", "property": "electric field gradients and quadrupole couplings", "method": {"name": "r²SCAN", "program": "our DFT code", "known_error": "These runs use's own PAW data, which differ from the ground state's."}, "notes": ["The gradients are for atoms at rest. Vzz is the tensor's principal value of largest size. A coupling is the size of eQVzz/h, for the isotope's tabulated quadrupole moment Q (Stone, IAEA, INDC(NDS)-0833, 2021). A site's number counts its element's sites in the structure's order.", "Spin–orbit coupling is left out, which can move the gradients at and beside Pt. In our tests it moved some heavy elements' by next to nothing, and Bi's in Bi₂Se₃ by over half.", "We haven't compared a gradient at Pt with measurement, so the known error doesn't cover it."], "caution": "Some of these results are doubtful; see the notes after them.", "structure": {"cell": {"a": 4.583, "b": 4.593, "c": 6.998, "alpha": 70.94, "beta": 88.77, "gamma": 60.22}, "sites": [["Pd", "2i", 0.3318, 0.3313, 0.9999], ["Pt", "2i", 0.22, 0.8995, 0.6633], ["Cu", "1a", 0, 0, 0], ["Cu", "2i", 0.1131, 0.4438, 0.3362], ["Cu", "2i", 0.4462, 0.7701, 0.3358]], "relaxed_in": "r²SCAN", "starting_structure": "a calculated one from the Alexandria database"}, "values": {"sites": {"Pd": {"Vzz_1e21_V_per_m2": 1.6, "asymmetry": 0.5, "isotope": "105Pd", "quadrupole_coupling_size_MHz": 25.5, "highest_NQR_line_MHz": 7.34}, "Pt": {"Vzz_1e21_V_per_m2": -5.43, "asymmetry": 0.12, "Vzz_axis": "along its bonds to Pd and Pt"}, "Cu1": {"Vzz_1e21_V_per_m2": 1.83, "asymmetry": 0.46, "isotope": "63Cu", "quadrupole_coupling_size_MHz": 9.76, "highest_NQR_line_MHz": 5.04}, "Cu2": {"Vzz_1e21_V_per_m2": 0.7, "asymmetry": 0.59, "isotope": "63Cu", "quadrupole_coupling_size_MHz": 3.7, "highest_NQR_line_MHz": 1.95}, "Cu3": {"Vzz_1e21_V_per_m2": 1.48, "asymmetry": 0.66, "isotope": "63Cu", "quadrupole_coupling_size_MHz": 7.85, "highest_NQR_line_MHz": 4.2}}}, "ground_state": {"method": "r²SCAN", "program": "our DFT code", "energy_above_hull_meV_per_atom": 27, "magnetic_order": "none"}, "notes_on_the_results": {"notes": ["By Löwdin's projections in our DFT code, Pt's d orbitals hold 9.21 electrons, and dxy + dx²−y² − (dxz + dyz)/2 − dz² is +0.10, with z along the axis of Vzz. These counts move charge from anions to cations, so they compare only between sites with like neighbours, and to about 0.03 electron. A positive imbalance makes Vzz more positive, but uneven p orbitals, which aren't counted, often outweigh it.", "The gradient at Pd and Pt is what is left of large parts that cancel. In our repeats of gradients over 0.3 × 10²¹ V/m² that passed our other checks, our DFT code's and VASP's sizes differed by over a quarter at 3 of 36 sites of Pd.", "At Pd, Cu1, Cu2 and Cu3, a coarser mesh of k-points may change the gradient by up to a quarter, or by 0.04 × 10²¹ V/m² where it is small."]}, "run_times": {"this_property": ["Our DFT code, r²SCAN single point with electric field gradients (9 atoms, 3,420 k-points): 72 s on 16 vCPUs (Intel Xeon).", "Our DFT code, r²SCAN single point with electric field gradients on a coarser k-mesh as a check (9 atoms, 1,568 k-points): 80 s on 16 vCPUs (Intel Xeon).", "Our DFT code, r²SCAN single point (9 atoms, 792 k-points): 55 s on 16 vCPUs (Intel Xeon).", "Together these used 55 vCPU-minutes."]}}